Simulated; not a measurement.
{"series": "desorption of a radical, as the face changes (reaction: NH₂* → NH₂(g); crystal: diamond; cover of the other sites: H; other atom's group: H; at a surface C atom)", "what_changes": "the face", "about": "These values are gathered from the members' own records, and the series may have further members that aren't given here. A pair of members is compared in the methods that have both. The methods disagree on it if two put it in opposite orders, each by more than any stated margin, and it's otherwise too close to tell if one is within that margin. Signs are counted likewise. A percentage is null where the mean size is within the margin. Agreement between methods doesn't show that they're right.", "quantities": [{"quantity": "the desorption energy, in eV", "methods_and_checks": ["Plane-wave PAW DFT on slabs in the DFT code, with no zero-point terms. A learned potential proposed the structures, r²SCAN+rVV10 converged them, and any other method is a single point on those. Too few measurements were found to check this sort of step. Against the measured barrier to methyl's desorption from GaAs(001), whose face and coverage needn't be ours, r²SCAN+rVV10 was 0.37 eV too low (19% of its size). On the same structures the error was 0.26 eV (13%) in HSE06-D3(BJ), 0.36 eV (18%) in rev-vdW-DF2, 0.74 eV (38%) in RPBE. RPBE has no dispersion term, so can put a state that dispersion binds, as it does a large adsorbed molecule, far too high. The methods' agreement is therefore also counted without it."], "members": [{"member": "(001)-2×1", "r²SCAN+rVV10": 3.89, "HSE06-D3(BJ)": 4.08, "rev-vdW-DF2": 4.15, "RPBE": 3.42, "ωB97M-V": 4.3}, {"member": "(110)", "r²SCAN+rVV10": 3.0, "HSE06-D3(BJ)": 3.21, "rev-vdW-DF2": 3.26, "RPBE": 2.47, "ωB97M-V": 3.43}, {"member": "(111)", "r²SCAN+rVV10": 3.59, "HSE06-D3(BJ)": 3.77, "rev-vdW-DF2": 3.83, "RPBE": 3.04, "ωB97M-V": 4.03}], "agreement": {"margin": 0.03, "all methods but RPBE": {"on_each_member's_sign": {"agree": 3, "disagree": 0}, "on_each_pair's_order": {"agree": 3, "disagree": 0}}, "all methods": {"on_each_member's_sign": {"agree": 3, "disagree": 0}, "on_each_pair's_order": {"agree": 3, "disagree": 0}}, "HSE06-D3(BJ) against r²SCAN+rVV10": {"on_each_member's_sign": {"agree": 3, "disagree": 0}, "on_each_pair's_order": {"agree": 3, "disagree": 0}, "mean_difference": 0.193, "mean_absolute_difference_as_percent_of_the_mean_size": 5.5, "mean_absolute_difference_in_changes_between_members_as_percent_of_their_mean_size": 3.4}, "rev-vdW-DF2 against r²SCAN+rVV10": {"on_each_member's_sign": {"agree": 3, "disagree": 0}, "on_each_pair's_order": {"agree": 3, "disagree": 0}, "mean_difference": 0.253, "mean_absolute_difference_as_percent_of_the_mean_size": 7.3, "mean_absolute_difference_in_changes_between_members_as_percent_of_their_mean_size": 2.2}, "ωB97M-V against r²SCAN+rVV10": {"on_each_member's_sign": {"agree": 3, "disagree": 0}, "on_each_pair's_order": {"agree": 3, "disagree": 0}, "mean_difference": 0.427, "mean_absolute_difference_as_percent_of_the_mean_size": 12.2, "mean_absolute_difference_in_changes_between_members_as_percent_of_their_mean_size": 3.4}, "RPBE against r²SCAN+rVV10": {"on_each_member's_sign": {"agree": 3, "disagree": 0}, "on_each_pair's_order": {"agree": 3, "disagree": 0}, "mean_difference": -0.517, "mean_absolute_difference_as_percent_of_the_mean_size": 14.8, "mean_absolute_difference_in_changes_between_members_as_percent_of_their_mean_size": 9.0}}}]}